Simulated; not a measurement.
{"formula": "ScZr5Al3", "space_group": "P6_3/mcm", "property": "magnetic moments under pressure", "method": {"name": "r²SCAN, from cells of slightly less and more volume with the shape and atoms relaxed, at 0 K", "program": "dft", "known_error": "In our tests of r²SCAN on three strongly magnetic metals, the net moment's fall with pressure was within 12% of the measured one in two of them, but three times too small in YFe₂, and in 29 crystals whose d ln m/d ln V was 1 or more, another meta-GGA found no magnetic order in half, and typically differed by a factor of two in the rest."}, "notes": ["The remaining notes are on the crystal's structure and ground state.", "r²SCAN can give a metal moments that are too large, or that the real one lacks, and can choose the wrong order."], "structure": {"cell": {"a": 8.496, "c": 5.943}, "sites": [["Sc", "2b", 0, 0, 0], ["Zr", "4d", "1/3", "2/3", 0], ["Zr", "6g", 0.3313, 0, 0.25], ["Al", "6g", 0.6626, 0, 0.25]], "relaxed_in": "r²SCAN", "starting_structure": "a calculated one from the Alexandria database"}, "values": {"log_moment_slope_with_log_volume": 1.21, "hydrostatic_bulk_modulus_GPa": 101}, "ground_state": {"method": "r²SCAN", "program": "dft", "energy_above_hull_meV_per_atom": 18, "magnetic_order": "ferromagnetic"}, "notes_on_the_results": {"notes": ["With 2% less and more volume (steps of 0.02 in ln V), and the shape and atoms relaxed, in the same magnetic order, the pressure changes by +2.09 and −1.94 GPa, which is a bulk modulus of 101 GPa. Each 1% of volume changes a by 0.32% and c by 0.36%.", "The integral of the spin density's size, which is 0.19 μB per atom, changes by −2.39% when squeezed and by +2.43% when stretched, so d ln m/d ln V is 1.21. The net moment changes by +0.005 and −0.005 μB per formula unit."]}, "run_times": {"this_property": ["r²SCAN relaxation in a fixed cell, 5 runs (18 atoms, 324 k-points, spin-polarised): from 26 s to 42 s (both of those: 2 steps) on 16 vCPUs (AMD EPYC), summing to 2.8 min."]}}